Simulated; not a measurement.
{"formula": "KNpCl6", "space_group": "R-3", "property": "magnetic ordering temperature, exchange couplings and magnons", "method": {"name": "r²SCAN+rVV10 fit to collinear orders' energies, with a classical Monte Carlo", "program": "The DFT code and UppASD 6.0.2", "known_error": "Our tests had too few crystals with such spins to give its error."}, "notes": ["These values belong to the calculated collinear order, which may well not be the real one, and another order would have others.", "The couplings are from the energies of collinear orders, with the relaxed crystal held. 12 runs were made, in cells of up to 32 atoms. The k-meshes have 12 to 27 points. The order's distortion, which is averaged out of the structure, is left out of these runs too. It lowers the calculated order, so the model can understate that order's stability and its ordering temperature.", "The Curie–Weiss temperature is much rougher than an ordering temperature, and can have the wrong sign where couplings compete.", "With the same couplings, quantum spins S would have mean-field and Curie–Weiss temperatures (S + 1)/S times as large as these classical ones.", "The remaining notes are on the crystal's structure and ground state.", "A partly filled 5f shell has several states in r²SCAN, and a calculation can end in one that is up to 0.1 eV per atom above the lowest, with another gap and another ranking of the magnetic orders.", "The ground state's moments on neptunium are the spins alone, without the orbital moments that spin–orbit coupling brings. The real moments on neptunium, and their order, may be quite different, or they may vanish.", "r²SCAN puts the filled 5f levels of neptunium too high and the empty ones too low, so the real gap may be much wider than r²SCAN's, as it was by 1.5 to 2 eV in our tests of three dioxides.", "With spin–orbit coupling a gap in r²SCAN+rVV10 is usually too narrow, so it needn't be nearer the real one than the gap without.", "r²SCAN+rVV10 can choose the wrong magnetic order, or give one to a crystal that really has none."], "caution": "Some of these results are doubtful; see the notes after them.", "structure": {"cell": {"a": 9.496, "c": 8.677}, "sites": [["K", "3a", 0, 0, 0], ["Np", "3b", 0, 0, 0.5], ["Cl", "18f", 0.0586, 0.2366, 0.6719]], "relaxed_in": "r²SCAN+rVV10", "starting_structure": "a calculated one, made by putting other elements into a structure from the Materials Project or the Crystallography Open Database and relaxing it with the learned potential PET-OMat"}, "values": {"neel_temperature_K": null}, "ground_state": {"method": "r²SCAN+rVV10", "program": "dft", "energy_above_hull_meV_per_atom": 9, "magnetic_order": "antiferromagnetic", "kind_of_order_is_decided_in_this_method": false}, "notes_on_the_results": {"notes": ["The fit is too poor for any of the figures below to be given as a value. Such a misfit comes from couplings of more than two spins, from orbitals that are filled differently in different orders, or from longer couplings than could be fitted.", "They are fitted to E = −Σ J e·e over pairs of unit vectors, so a positive J favours parallel spins. There are 3 couplings, out to 8.7 Å, which take in those of longer bonds. Of the couplings, 2 are too small to tell from none, and taken as none. The fit misses the energies by 6.4 meV per spin, where those energies span 21 meV per spin. The spins are Np 2.0 μB, by the orders' net moments. Spin–orbit coupling is left out, and the functional describes the f moments of Np badly, so what follows may be far from the truth.", "The chief couplings in meV, each with the first atom's number of such neighbours and how their spins lie: Np–Np +1.65 (6 at 6.20 Å, 33% opposed).", "All of one atom's couplings add up to: Np +3.30 meV. In such a sum each counts as positive where it favours this order. In the model, parallel spins lie 3.3 meV per spin below this order, with the structure held.", "Cooled in UppASD, the model ends in another collinear order, 3.3 meV per spin below this order. That gain is 66.7% of the cooled state's energy. In that state the Np–Np pairs at 6.20 Å that are opposed in this order have a mean cosine of +1.00. The gain is under twice what the fit misses its own energies by, so it doesn't show which state is really lower.", "In a classical Monte Carlo (UppASD) the cooled state orders at 28 K, against 38 K in mean field. That state isn't the collinear order that was calculated. The Curie–Weiss temperature is +38 K for these classical spins.", "The remaining notes are on the crystal's structure and ground state.", "The crystal's strongest bonds, judged by their lengths, formed chains before its relaxation, and now form a three-dimensional network.", "The magnetic order is undecided, since the lowest states are too close to rank with confidence.", "The gap depends on the order: in r²SCAN+rVV10 and on the same k-points, another state, with a net moment of 2.0 μB per formula unit, has a gap that is 0.16 eV narrower.", "In its magnetic order, a distortion strains the crystal by up to 1.0% and shifts atoms by up to 0.04 Å, which is averaged out in the structure that is given."]}, "run_times": {"this_property": ["r²SCAN+rVV10 single point, 10 runs (spin-polarised): from 33 s (16 atoms, 24 k-points) to 3.8 min (32 atoms, 18 k-points) on 16 vCPUs, summing to 16 min.", "r²SCAN+rVV10 single point, 2 runs (16 atoms, 3×3×3 k-mesh, spin-polarised): 3.0 to 3.5 min each on 4 vCPUs (Intel Xeon).", "UppASD, classical Heisenberg Monte Carlo temperature scan with the model's ground state (2 spins and 6 couplings per cell, supercells of some thousands of spins): 30 s on 16 vCPUs (AMD EPYC).", "Together these used 4.8 vCPU-hours."]}}